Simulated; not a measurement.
{"material": "amorphous B₄₀Mo₃₁W₁₉Ti₁₀", "nominal_atomic_percent": {"B": 40.0, "Mo": 31.0, "Ti": 10.0, "W": 19.0}, "how_its_cells_were_made": "The learned potential PET-MAD-S 1.6 cooled 6 melts of about 100 atoms (starting temperature 4100 to 4500 K) at 110 to 120 K/ps, with its pressure corrected to DFT's, to 45% of their starting temperature, and then to 300 K in a few ps. VASP, in r²SCAN at one k-point, without spin, then relaxed each glass's atoms and volume at 0 K. So fast a quench leaves more disorder than a real glass has, and the composition may really crystallise or unmix.", "cells": 6, "density": {"method": "The volume that VASP's r²SCAN gave after the learned potential's quench.", "known_error": "Against 31 measured amorphous metals it was 3% high on average, and its root-mean-square error in a change was 9%.", "g_per_cm3": 10.2}, "resistivity": {"method": "Calculated by the Kubo–Greenwood formula, in r²SCAN without spin, by our plane-wave PAW DFT code, at 500 eV on a shifted 3×3×3 mesh. The formula's delta function is broadened to a half-width of 0.1 eV at 1/e of its height. The cells' conductivities are averaged over the axes and then over the cells. The structure is VASP's relaxed one, with no thermal motion, so the temperature enters only by the Fermi function. Spin–orbit coupling, localisation beyond the cell, and a real sample's impurities, voids and surfaces are left out.", "known_error": "It narrowly missed our bar on 93 measured amorphous metals with under 40% of Mn, Fe and Co. It was about 10% low on average, and the root-mean-square error of the logarithm was 26% (32% among films), against 53% for one constant. By a split made afterwards, the 71 that are based on transition metals give 21% against 28%, with 83% of clearly different pairs in the right order, where our bar is 85%. All ten that measure over 300 µΩ cm came out at 0.4 to 0.7 of that. Only one of the 93 held nitrogen, and none was a boride or phosphide of an early transition metal.", "numerical_tests": "In tests on other cells, a 4×4×4 mesh moved seven resistivities by −2 to +7%. In PBEsol, 200 atoms moved three glasses' by about 1%, and raised a better conductor's by 19%. Our own sum on VASP's matrix elements agreed within 3% in three cells, in r²SCAN and PBEsol.", "cautions": ["Some of these results are doubtful; see the notes after them."], "at_300_k_microohm_cm": 178.0, "its_standard_error_over_the_cells": 6.0, "by_cell_microohm_cm": {"1": 193.0, "2": 181.0, "3": 158.0, "4": 194.0, "5": 188.0, "6": 164.0}, "at_other_broadenings_microohm_cm": {"0.05 eV": 192.0, "0.2 eV": 172.0, "0.4 eV": 161.0}, "notes_on_the_results": {"cautions": ["In cells 1, 2, 3, 4 and 5, the program found no broadening at which the conductivity is level at 300 K.", "Among the checked alloys that were calculated at 100 to 200 µΩ cm, one constant did as well as this method (22%), so a small difference from another such alloy may not be real."]}}, "thermal_conductivity": {"method": "The electrons' part is from the same Kubo–Greenwood sums, in r²SCAN without spin, by our plane-wave PAW DFT code. The vibrations' part is by the harmonic theory of Allen and Feldman, in r²SCAN without spin, by our plane-wave PAW DFT code. That relaxed the atoms of cells 1 and 2 again, and found the force constants by perturbation theory, at 500 eV and Γ with the levels smeared by 0.2 eV. They were interpolated to 4×4×4 wavevectors, and the theory's delta function was given a standard deviation of 0.79 to 0.8 meV. The structure is frozen at every temperature. Anharmonicity and the long free paths of sound waves are left out.", "known_error": "It failed our check on 17 totals from laboratories, with a root-mean-square error of the logarithm of 44%, against 42% for a guess from one resistivity for all. Without one paper's three Fe–Sn films, whose values are indirect, those are 27 and 39%. By a split made afterwards, the seven non-magnetic ones, all bulk glasses of Zr or Pd, give 9 and 15%, but are too few to judge by. The electrons' part has the resistivity's error. In five non-magnetic glasses the vibrations' part was 0.4 to 0.8 of what the measured total leaves after the Wiedemann–Franz law. Only room temperature was compared.", "total_at_300_k_w_per_m_k": 4.75, "electrons_part_at_300_k_w_per_m_k": 4.21, "their_lorenz_number_v2_per_k2": 2.51e-08, "vibrations_part_at_300_k_w_per_m_k": 0.54, "total_by_temperature_w_per_m_k": {"100 K": 1.75, "150 K": 2.53, "200 K": 3.28, "250 K": 4.01, "300 K": 4.75, "400 K": 6.22, "500 K": 7.71, "600 K": 9.2}}, "thermopower": {"method": "The same Kubo–Greenwood sums, in r²SCAN without spin, by our plane-wave PAW DFT code.", "known_error": "It isn't converged in the mesh or the broadening, and halving or doubling that flipped its sign in about a third of 270 alloys. In three papers' nine glasses, eight of them based on Ca or Ga, its sign was right, and its root-mean-square error was 4 µV/K, against 6 for guessing zero. It didn't follow their changes with composition.", "at_300_k_microvolt_per_k": 1.3, "its_standard_error_over_the_cells": 2.0, "at_other_broadenings_microvolt_per_k": {"0.05 eV": 2.1, "0.2 eV": -0.4}}, "density_of_states": {"method": "Our sums over the same levels, in r²SCAN without spin, by our plane-wave PAW DFT code, each broadened by exp(−x²/s²) with s = 0.15 eV, and counting both spins.", "known_error": "It wasn't checked against measurements. A measured Sommerfeld coefficient is larger than the bare one, by the electrons' coupling to vibrations and spins.", "at_the_fermi_level_per_ev_and_atom": 0.44, "bare_sommerfeld_coefficient_mj_per_k2_and_mole_of_atoms": 1.0, "by_depth_below_the_fermi_level_per_ev_and_atom": {"0.5 eV": 0.5, "1 eV": 0.58, "1.5 eV": 0.64, "2 eV": 0.71, "2.5 eV": 0.74, "3 eV": 0.77, "3.5 eV": 0.76, "4 eV": 0.7, "4.5 eV": 0.61, "5 eV": 0.48, "5.5 eV": 0.39, "6 eV": 0.31, "6.5 eV": 0.23, "7 eV": 0.2, "7.5 eV": 0.19, "8 eV": 0.14}}, "thermodynamics": {"method": "Our harmonic sums over the modes of cells 1 and 2, in r²SCAN without spin, by our plane-wave PAW DFT code, at constant volume and with no part for electrons or spins.", "known_error": "They weren't checked against measurements. They leave out anharmonicity, expansion, the glass transition and the configurational entropy.", "heat_capacity_j_per_g_k": {"100 K": 0.129, "150 K": 0.183, "200 K": 0.22, "250 K": 0.248, "300 K": 0.268, "400 K": 0.293, "500 K": 0.307, "600 K": 0.316}, "vibrational_entropy_at_300_k_j_per_k_and_mole_of_atoms": 22.2, "zero_point_energy_mev_per_atom": 61.0}, "run_times": ["r²SCAN ground state and Kubo–Greenwood sums in our DFT code, 6 runs (100 atoms): 116 to 136 s each on 16 vCPUs (AMD EPYC).", "r²SCAN relaxation, perturbation theory and Allen–Feldman sums in our DFT code, 2 runs (100 atoms): 388 to 416 s each on 16 vCPUs (AMD EPYC)."]}